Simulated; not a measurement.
{"formula": "CuInS2", "space_group": "I-42d", "property": "Raman spectrum", "method": {"name": "harmonic modes at Γ, from force constants, Born charges and Raman tensors by perturbation theory in r²SCAN, with Placzek's formula for a powder's areas at 532 nm and 300 K, off resonance", "program": "The DFT code, with our own scripts for the modes, their symmetries and their areas", "known_error": "In our tests on 40 insulators, half of 110 measured Raman lines were met within 1.4%, and nine in ten within 7%."}, "notes": ["Strongest means of largest area. Widths aren't calculated, and a narrow line may stand taller.", "Only a few kinds of bond are examined in naming a mode's motion, so it may also stretch others.", "The remaining notes are on the crystal's structure and ground state.", "r²SCAN puts Cu's and Ag's filled d levels too high, so such a compound's gap is typically 0.6 to 1.1 eV too narrow, and can close."], "caution": "Some of these results are doubtful; see the notes after them.", "values": {"lines_allowed_by_symmetry": 13, "strongest_line_cm-1": null, "strongest_line_percent_of_area": null, "strongest_line_efficiency_1e-9_per_cm_per_sr": null, "total_efficiency_1e-9_per_cm_per_sr": null, "lines": [{"frequency_cm-1": 72, "symmetry": "E", "area_percent_of_strongest": null, "kinetic_energy_and_motion": "Cu 61%, In 26%"}, {"frequency_cm-1": 80, "symmetry": "B2", "area_percent_of_strongest": null, "kinetic_energy_and_motion": "Cu 53%, In 36%"}, {"frequency_cm-1": 87, "symmetry": "E", "area_percent_of_strongest": null, "kinetic_energy_and_motion": "In 58%, Cu 30%"}, {"frequency_cm-1": 93, "symmetry": "B1", "area_percent_of_strongest": null, "kinetic_energy_and_motion": "Cu 50%, In 40%"}, {"frequency_cm-1": 137, "symmetry": "E", "area_percent_of_strongest": null, "kinetic_energy_and_motion": "Cu 67%, In 29%"}, {"frequency_cm-1": 153, "symmetry": "B1", "area_percent_of_strongest": null, "kinetic_energy_and_motion": "Cu 49%, In 48%"}, {"frequency_cm-1": 230, "symmetry": "B2", "area_percent_of_strongest": null, "kinetic_energy_and_motion": "S 74%, Cu 19%; stretches Cu–S"}, {"frequency_cm-1": 240, "symmetry": "E", "area_percent_of_strongest": null, "kinetic_energy_and_motion": "S 78%; stretches Cu–S"}, {"frequency_cm-1": 287, "symmetry": "A1", "area_percent_of_strongest": null, "kinetic_energy_and_motion": "S 100%"}, {"frequency_cm-1": 292, "symmetry": "E", "area_percent_of_strongest": null, "kinetic_energy_and_motion": "S 81%, In 16%; stretches Cu–S"}, {"frequency_cm-1": 311, "symmetry": "E", "area_percent_of_strongest": null, "kinetic_energy_and_motion": "S 86%"}, {"frequency_cm-1": 318, "symmetry": "B2", "area_percent_of_strongest": null, "kinetic_energy_and_motion": "S 89%"}, {"frequency_cm-1": 320, "symmetry": "B1", "area_percent_of_strongest": null, "kinetic_energy_and_motion": "S 88%"}], "optical_modes_by_where_symmetry_allows_them": {"Raman": "A1 + 3B1", "Raman and infrared": "3B2 + 6E", "neither Raman nor infrared": "2A2"}, "mean_electronic_permittivity": 9.19}, "measured": ["The measured highest infrared-active phonon that isn't an LO mode is 328 cm⁻¹, by infrared spectroscopy (quoted by Syrbu et al., Fizika i Tekhnika Poluprovodnikov, 1997).", "A measured frequency includes anharmonicity, which a harmonic one leaves out, and a mode that the measurement doesn't see can lie higher.", "Measured: electronic permittivity 6.3 (chalcopyrite, from refractive index squared).", "Measured: electronic permittivity 6.3 (298 K, from refractive index squared)."], "structure": {"cell": {"a": 5.522, "c": 11.131}, "sites": [["Cu", "4a", 0, 0, 0], ["In", "4b", 0, 0, 0.5], ["S", "8d", 0.2217, 0.25, 0.125]], "relaxed_in": "r²SCAN", "starting_structure": "a measured one from the Crystallography Open Database"}, "ground_state": {"method": "r²SCAN", "program": "dft", "energy_above_hull_meV_per_atom": 0, "magnetic_order": "none"}, "notes_on_the_results": {"notes": ["In r²SCAN the least direct gap is only 0.36 eV, under our limit of 0.7 eV, below which a response of third order depends strongly on the gap, and may not be converged. So the lines' areas are unsettled, and nothing that rests on them counts as a value.", "By the unsettled areas, the line of largest area, at 287 cm⁻¹ and of symmetry A1, has an efficiency of 68198 × 10⁻⁹ per cm and steradian, and 76% of the area of all the transverse lines. Together, they have 89241 × 10⁻⁹ per cm and steradian.", "In the vibration at 287 cm⁻¹, with the largest move of an atom taken as 0.1 Å, the first-order changes of length include +0.05 Å for Cu–S (2.31 Å long) and −0.06 Å for In–S (2.49 Å long).", "With a least direct gap of only 0.36 eV in r²SCAN, the Raman strengths are rough, and in our test a gap of 1.2 eV gave ZnO the wrong strongest line. They grow fast as a gap narrows, so any error in the gap shows in them, and a laser of 2.33 eV that is near the real gap, or above it, gives other strengths, by resonance.", "Polar modes are given at their transverse frequencies, with only the Raman area that is scattered within about 15 cm⁻¹ of those. Their longitudinal and oblique waves scatter at other frequencies, up to 339 cm⁻¹, and are left out of the lines, the total and the shares.", "A separate calculation of its harmonic spectrum, by frozen waves, found no imaginary mode at its own wavevectors."]}, "run_times": {"this_property": ["r²SCAN DFPT Γ-point phonons, permittivity and Born charges with their ground state (8 atoms, 245 k-points, further k-points of its own for the field's response): 43 s on 16 vCPUs (AMD EPYC).", "r²SCAN DFPT Raman tensors and χ⁽²⁾ with their ground state (8 atoms, 4×4×4 k-mesh, 8×8×8 k-mesh for the density and further k-points of its own for the field's response): 6.7 min on 16 vCPUs (AMD EPYC).", "Together these used 2.0 vCPU-hours."]}}